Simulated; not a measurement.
{"formula": "Ba3CaPa2O9", "space_group": "P-3m1", "property": "refractive index and optical absorption", "method": {"name": "r²SCAN with spin–orbit coupling, by independent particles, with the shift that would give HSE06's gap without the coupling, and without excitons, local fields or phonons", "program": "dft", "known_error": "In our tests it missed 15 measured gaps of compounds of Tl, Pb or Bi by 0.4 eV on average, mostly too low, and eight refractive indices were 4% too high."}, "notes": ["Each transition is smeared by 0.1 eV, which limits how well an onset is placed.", "r²SCAN misplaces the f levels of Pa, so the transitions from or to them are unreliable.", "The remaining notes are on the crystal's structure and ground state.", "Few compounds of Pa have been made, so a missing competing phase is likelier than usual.", "Where empty 5f levels set the gap, that in r²SCAN can be far narrower than a hybrid functional's, and we haven't tested it against measurement.", "With spin–orbit coupling a gap in r²SCAN is usually too narrow, so it needn't be nearer the real one than the gap without."], "values": {"refractive_index_at_long_wavelengths": 1.92, "electronic_permittivity": 3.69, "refractive_index_at_589_nm": 1.95, "refractive_index_at_589_nm_by_polarisation": {"across c": 1.95, "along c": 1.96}, "birefringence_at_long_wavelengths": 0.012, "birefringence_at_589_nm": 0.014, "abbe_number": 43, "onset_of_direct_absorption_at_1_per_μm_eV": 5.53, "onset_above_band_gap_eV": 0.59, "onset_of_direct_absorption_at_10_per_μm_eV": 6.27, "direct_absorption_at_589_nm_per_μm": 0, "efficiency_of_an_ideal_solar_cell_0.5_μm_thick_by_direct_absorption_percent": 0.0}, "structure": {"cell": {"a": 6.235, "c": 7.674}, "sites": [["Ba", "1a", 0, 0, 0], ["Ba", "2d", "1/3", "2/3", 0.3551], ["Ca", "1b", 0, 0, 0.5], ["Pa", "2d", "1/3", "2/3", 0.8304], ["O", "3e", 0.5, 0, 0], ["O", "6i", 0.1732, 0.8268, 0.6722]], "relaxed_in": "r²SCAN", "starting_structure": "a calculated one from the Alexandria database"}, "ground_state": {"method": "r²SCAN", "program": "dft", "energy_above_hull_meV_per_atom": 3, "magnetic_order": "none"}, "notes_on_the_results": {"notes": ["Every transition is moved up by 1.56 eV, which without the coupling would make the least direct gap 5.35 eV, as in HSE06. The coupling narrows r²SCAN's least direct gap by 0.33 eV, to 3.46 eV, which the shift makes 5.02 eV. It narrows r²SCAN's band gap by 0.30 eV, and the same change turns the 5.24 eV in HSE06 into 4.94 eV.", "Direct absorption that is under 1 per μm, but can still matter in a thick piece, begins at the least direct gap of 5.02 eV.", "Some polarisation reaches 1 per μm at 5.43 eV, and at 5.59 eV all of them do, a spread of 0.16 eV. By axis, it is first reached at 5.59 eV across c and 5.43 eV along c.", "Up to 12 eV, the mean ε₂, smoothed by 0.1 eV, has a peak of 6.8 at 9.1 eV.", "Without the coupling, by the same functional and shift, absorption would reach 1 per μm at 5.80 eV, which is 0.56 eV above its band gap of 5.24 eV; the index at 589 nm would be 1.95; the Abbe number would be 42.9; a film's efficiency would be 0.0%."]}, "run_times": {"this_property": ["HSE06 single point with band energies (15 atoms, 18 k-points, bands at 2 k-points): 37 s on 16 vCPUs (AMD EPYC).", "r²SCAN+SOC single point with band energies (15 atoms, 36 k-points, with a search for the band edges over many further k-points): 10 s on 16 vCPUs (AMD EPYC).", "r²SCAN+SOC single point with independent-particle optics (15 atoms, 72 k-points, 4,608-point k-mesh for the optics, 194 empty bands): 51 min on 32 vCPUs (Intel Xeon).", "r²SCAN single point with independent-particle optics (15 atoms, 72 k-points, 4,608-point k-mesh for the optics, 157 bands): 2.1 min on 16 vCPUs (Intel Xeon).", "r²SCAN single point with independent-particle optics (15 atoms, 100 k-points, 157 bands, k·p interpolation between the k-points): 1.9 min on 4 vCPUs (Intel Xeon).", "Together these used 28 vCPU-hours."]}}